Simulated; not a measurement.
{"formula": "Ta2RhPd", "space_group": "I4/mmm", "property": "relaxed structure and formation energy", "method": {"name": "r²SCAN", "program": "dft", "known_error": "On alloys and other crystals with few anions or none in our tests, it missed measured formation enthalpies by 0.05 eV per atom and volumes by 1.5% on average. Its competing phases and elements may have used any of our builds. Put on one zero, their energies agreed within 0.13 meV per atom in nine of ten, but about one magnetic run in fifty ended in another state."}, "notes": ["A learned potential took the relaxation's first steps, and DFT finished it. No distortion of lower symmetry was looked for, except any that an order of spins or orbitals brings, so the crystal may be unstable against one.", "The values with spin–orbit coupling rest on a further run, with no atom moved. All the others leave it out.", "The hull is built from a list of measured and predicted phases of these elements, in the same method. Most of those were relaxed by a learned potential and then loosely by DFT, which in a few left the potential's cell as it was.", "In our tests the cohesive energies of 22 transition metals missed by 0.4 eV per atom on average, and a compound carries its elements' errors in proportion.", "The states at the Fermi level are averaged over about 0.1 eV.", "The formation energy is relative to bcc Ta, fcc Rh and fcc Pd (ferromagnetic in r²SCAN, unlike the real metal; the moments lower that metal by about 10 meV per Pd atom).", "Our list of phases has no other structure of this formula, so none was compared."], "structure": {"cell": {"a": 3.992, "c": 7.93}, "sites": [["Ta", "4d", 0, 0.5, 0.25], ["Rh", "2a", 0, 0, 0], ["Pd", "2b", 0, 0, 0.5]], "relaxed_in": "r²SCAN", "before_relaxation": {"source": "a calculated one from the Alexandria database", "space_group": "I4/mmm", "cell": {"a": 4.013, "c": 8.021}, "sites": [["Ta", "4d", 0, 0.5, 0.25], ["Rh", "2a", 0, 0, 0], ["Pd", "2b", 0, 0, 0.5]]}}, "values": {"formation_energy_eV_per_atom": -0.389, "energy_above_hull_meV_per_atom": 70, "cohesive_energy_eV_per_atom": 6.75, "band_gap_eV": 0.0, "states_at_fermi_level_per_eV_per_atom": 0.72, "unenhanced_sommerfeld_coefficient_mJ_per_K2_per_mol_of_atoms": 1.69, "density_g_per_cm3": 15.01, "volume_Å3_per_atom": 15.8, "magnetic_order": "none", "formation_energy_with_spin_orbit_eV_per_atom": -0.389, "band_gap_with_spin_orbit_eV": 0.0, "states_at_fermi_level_with_spin_orbit_per_eV_per_atom": 0.71, "dimensions_of_bonding": 3, "is_polar": false, "nearest_neighbours_Å": {"Ta–Pd": 2.81, "Ta–Rh": 2.81}, "neighbours": {"Ta": "4 Rh at 2.81 Å, 4 Pd at 2.81 Å and 4 Ta at 2.82 Å [cuboctahedron]", "Rh": "8 Ta at 2.81 Å and 4 Pd at 2.82 Å [cuboctahedron]", "Pd": "8 Ta at 2.81 Å and 4 Rh at 2.82 Å [cuboctahedron]"}, "shortest_distances_of_other_pairs_Å": {"Rh–Rh": 3.99, "Pd–Pd": 3.99}, "lowest_mixture_of_other_formulas": [{"formula": "Ta3Rh", "space_group": "Pm-3n", "share_of_atoms": 0.4, "formation_energy_eV_per_atom": -0.364, "structure_is_by_analogy": true}, {"formula": "TaPd2", "space_group": "Immm", "share_of_atoms": 0.375, "formation_energy_eV_per_atom": -0.456, "structure_is_from": "the Materials Project"}, {"formula": "TaRh2", "space_group": "I4_1/amd", "share_of_atoms": 0.225, "formation_energy_eV_per_atom": -0.633, "structure_is_from": "our own calculations"}], "energy_above_that_mixture_meV_per_atom": 70}, "notes_on_the_results": {"notes": ["No lower state came from starting with parallel or opposed spins."]}, "run_times": {"relaxation_and_ground_state": ["The learned potential PET-MAD, first guess at the structure, which DFT may not use (4 atoms): 24 s on 4 vCPUs (Intel Xeon).", "r²SCAN single point, 10 runs: from 5 s (4 atoms, 600 k-points, light settings) to 20 s (8 atoms, 300 k-points, spin-polarised, light settings) on 4 vCPUs (AMD EPYC), summing to 2.0 min.", "r²SCAN relaxation (4 atoms, 600 k-points, 5 steps): 9 s on 4 vCPUs (AMD EPYC).", "r²SCAN relaxation (4 atoms, 3,456 k-points, 5 steps): 10 s on 16 vCPUs (AMD EPYC).", "r²SCAN single point with band energies (4 atoms, 800 k-points, bands at 301 k-points): 16 s on 4 vCPUs (AMD EPYC).", "r²SCAN single point with density of states (4 atoms, 2,000 k-points): 12 s on 4 vCPUs (AMD EPYC).", "r²SCAN+SOC single point with density of states (4 atoms, 2,000 k-points): 13 s on 16 vCPUs (AMD EPYC).", "Together these used 18 vCPU-minutes."]}}